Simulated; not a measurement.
{"formula": "Rh2In2Ga", "space_group": "Immm", "property": "plasma frequency and Fermi velocity", "method": {"name": "r²SCAN", "program": "The DFT code and BoltzTraP2 26.3.1", "known_error": "In our tests on 28 metals, its plasma frequencies missed the measured ones by 13% in the median and were mostly too high, most of all in the magnets Fe and FeSn, at 1.7 and 2.6 times the measured."}, "notes": ["BoltzTraP2 interpolated the bands from 2547 irreducible k-points. The sums over the Fermi surface are at 300 K, without spin–orbit coupling. The plasma frequency is Drude's, unscreened. All electrons are taken to have one mean free path λ, which isn't calculated. Correlations that make electrons heavier are left out."], "values": {"plasma_frequency_eV": 5.98, "rms_fermi_velocity_1e5_m_per_s": 8.11, "resistivity_times_mean_free_path_1e-16_ohm_m2": 11.6, "lowest_plasma_frequency_eV": 4.62, "highest_plasma_frequency_eV": 7.17, "resistivity_times_mean_free_path_along_best_axis_1e-16_ohm_m2": 8.07, "resistivity_times_mean_free_path_along_worst_axis_1e-16_ohm_m2": 18.3}, "structure": {"cell": {"a": 3.891, "b": 5.693, "c": 7.929}, "sites": [["Rh", "4g", 0, 0.2584, 0], ["In", "4i", 0, 0, 0.3034], ["Ga", "2b", 0, 0.5, 0.5]], "relaxed_in": "r²SCAN", "starting_structure": "a calculated one from the Alexandria database"}, "ground_state": {"method": "r²SCAN", "program": "dft", "energy_above_hull_meV_per_atom": 40, "magnetic_order": "none"}, "notes_on_the_results": {"notes": ["The plasma frequency is 7.17 eV along a, 5.88 along c and 4.62 along b, with a root mean square of 5.98. On their own k-mesh, these sums have 0.37 states per eV and atom at the Fermi level.", "The resistivity times λ is 8.07 × 10⁻¹⁶ Ω m² along a, 12.5 along c and 18.3 along b, with a harmonic mean of 11.6."]}, "run_times": {"this_property": ["r²SCAN single point with band energies, 5 runs (5 atoms, 576 k-points): from 15 s (bands at 136 k-points) to 23 s (bands at 356 k-points) on 4 vCPUs (AMD EPYC), summing to 95 s.", "r²SCAN single point with band energies, 2 runs (5 atoms, 576 k-points): 10 s (bands at 911 k-points) and 18 s (bands at 2,547 k-points) on 16 vCPUs (AMD EPYC).", "BoltzTraP2, band interpolation and Boltzmann transport, 4 runs (5 atoms, 4 bands): from 8 s (136 irreducible k-points) to 40 s (2,547 irreducible k-points) on 4 vCPUs (AMD EPYC), summing to 69 s.", "Together these used 18 vCPU-minutes."]}}